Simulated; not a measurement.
{"formula": "HfCu2Zn", "space_group": "Fm-3m", "property": "plasma frequency and Fermi velocity", "method": {"name": "r²SCAN", "program": "The DFT code and BoltzTraP2 26.3.1", "known_error": "In our tests on 28 metals, its plasma frequencies missed the measured ones by 13% in the median and were mostly too high, most of all in the magnets Fe and FeSn, at 1.7 and 2.6 times the measured."}, "notes": ["BoltzTraP2 interpolated the bands from 286 irreducible k-points. The sums over the Fermi surface are at 300 K, without spin–orbit coupling. The plasma frequency is Drude's, unscreened. All electrons are taken to have one mean free path λ, which isn't calculated. Correlations that make electrons heavier are left out."], "values": {"plasma_frequency_eV": 4.95, "rms_fermi_velocity_1e5_m_per_s": 6.55, "resistivity_times_mean_free_path_1e-16_ohm_m2": 13.6}, "structure": {"cell": {"a": 6.117}, "sites": [["Hf", "4a", 0, 0, 0], ["Cu", "8c", 0.25, 0.25, 0.25], ["Zn", "4b", 0.5, 0.5, 0.5]], "relaxed_in": "r²SCAN", "starting_structure": "a calculated one from the Materials Project"}, "ground_state": {"method": "r²SCAN", "program": "dft", "energy_above_hull_meV_per_atom": 0, "magnetic_order": "none"}, "notes_on_the_results": {"notes": ["On their own k-mesh, these sums have 0.31 states per eV and atom at the Fermi level."]}, "run_times": {"this_property": ["r²SCAN single point with band energies, 5 runs (4 atoms, 9×9×9 k-mesh): from 8 s (bands at 56 k-points) to 23 s (bands at 320 k-points) on 4 vCPUs (AMD EPYC), summing to 65 s.", "BoltzTraP2, band interpolation and Boltzmann transport, 3 runs (4 atoms, 3 bands): from 8 s (56 irreducible k-points) to 9 s (286 irreducible k-points) on 4 vCPUs (Intel Xeon), summing to 26 s.", "Together these used 6.1 vCPU-minutes."]}}